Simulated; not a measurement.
{"material": "amorphous Si₅₃Mg₄₇ oxide", "family": "silicate glasses and oxynitrides", "design": {"base": "Si", "second": "Mg", "second_percent": 47, "third": null, "third_percent": 0, "fourth": null, "fourth_percent": 0, "nitrogen": 0}, "nominal_atomic_percent": {"Mg": 18.58, "O": 60.47, "Si": 20.95}, "method": "One cell of this glass, which learned potentials quenched from the melt and DFT then relaxed. One cell's values scatter about the glass's. Springs kept the hot anions from pairing. So fast a quench leaves more disorder than a real glass has, and the composition may really crystallise or unmix. VASP then calculated the cells in r²SCAN+rVV10 at one k-point, without spin. A cell counts as relaxed if no force is over 0.15 eV/Å. A learned potential proposes how the ions follow a strain or a field, and directions in which it slides are pinned. That can leave one cell's modulus a fifth too high. The moduli are Voigt's averages, an upper bound. Neighbours are counted within 1.32 times the cation's usual distance to its three nearest anions, and their means are over the cations. The mean bond length averages each kind of bond's median. The formation energy is from the elements' crystals and molecules, whose runs had their own cutoff and k-meshes, with no correction. The electrons' responses are plain r²SCAN's. The spectrum is of independent electrons on a finer mesh, with the empty bands raised by HSE06's shift. Tauc's line is fitted where α is 30,000 to 200,000 per cm, and no gap is given where it ends well below the cells' lowest transitions. The index is at 633 nm, from ε∞ in a finite field, with that spectrum's dispersion.", "check_against_measurements": {"summary": "Against measurements on dense films and bulk glasses of oxides and oxynitrides, this method's mean error, and its root-mean-square error in a change, were: density 1% low and 5% (45 cases); Young's modulus 18% low and 21% (29 cases); index 1% high and 3% (34 cases); dielectric constant κ 3% low and 37% (76 cases); Tauc gap 13% low and 23% (31 cases, and 1 with no value). Over amorphous materials of all sorts, they were 1% high and 2% for 50 bond lengths, and 1% high and 13% for 53 coordination numbers. No formation energy or thermal conductivity was compared.", "properties": {"density": {"bar": "met", "least_change_taken_as_resolved": "12%"}, "Young's modulus": {"bar": "missed, with an error in a change of 21% (23% among films), against a bar of 11% and 64% for predicting no change", "least_change_taken_as_resolved": "26%"}, "refractive index": {"bar": "missed, with an error in a change of 4.1% among films, against a bar of 3.5% and 19% for predicting no change", "least_change_taken_as_resolved": "7%"}, "dielectric constant κ": {"bar": "missed, with an error in a change of 37% (45% among films), against a bar of 15% and 90% for predicting no change", "least_change_taken_as_resolved": "57%"}, "Tauc gap": {"bar": "missed, with an error in a change of 23%, against a bar of 9% and 39% for predicting no change", "least_change_taken_as_resolved": "26%"}, "mean bond length": {"bar": "missed, with an error in a change of 2.7% among films, against a bar of 2% and 22% for predicting no change", "least_change_taken_as_resolved": "4%"}, "mean coordination number": {"bar": "missed, with an error in a change of 13% (15% among films), against a bar of 10% and 69% for predicting no change", "least_change_taken_as_resolved": "17%"}}}, "atoms_in_the_cell": {"Mg": 18, "O": 60, "Si": 21}, "density_g_per_cm3": 2.755, "youngs_modulus_gpa": 98.827, "mean_coordination": 4.385, "mean_bond_length_angstrom": 1.832, "formation_energy_ev_per_atom": -2.98, "bulk_modulus_gpa": 66.354, "shear_modulus_gpa": 39.475, "failures": [], "structure_from_the_learned_potential": {"cubic_cell_side_angstrom": 10.654, "positions_angstrom": {"Mg": [[6.01, 2.721, 9.238], [3.501, 7.988, 4.608], [9.06, 3.706, 9.645], [4.028, 7.531, 7.594], [5.514, 4.316, 4.375], [8.334, 4.635, 5.38], [0.216, 6.291, 3.417], [0.366, 2.549, 7.79], [7.717, 8.874, 9.826], [7.589, 5.987, 2.656], [6.165, 10.127, 4.693], [0.789, 3.934, 0.987], [7.469, 0.687, 1.336], [9.065, 8.896, 7.339], [9.371, 8.286, 4.708], [5.148, 6.543, 0.007], [3.142, 2.82, 10.106], [3.733, 2.094, 6.447]], "O": [[5.319, 1.032, 5.782], [6.874, 7.136, 9.567], [2.499, 8.949, 0.866], [0.864, 5.845, 7.528], [4.313, 3.151, 8.098], [3.379, 10.526, 9.652], [3.457, 5.561, 6.838], [7.196, 4.201, 9.133], [1.438, 5.242, 2.266], [9.516, 8.268, 9.091], [10.575, 8.858, 6.149], [2.616, 8.275, 6.364], [6.296, 0.176, 2.779], [4.103, 7.999, 9.521], [3.94, 3.63, 5.329], [3.759, 6.442, 1.428], [7.972, 10.138, 8.289], [1.465, 10.15, 7.789], [0.034, 8.718, 1.543], [3.778, 0.734, 2.144], [0.657, 6.459, 10.035], [5.017, 9.459, 0.894], [6.804, 6.014, 4.566], [6.356, 5.378, 1.24], [9.937, 6.202, 5.225], [1.736, 2.129, 6.352], [7.193, 1.221, 10.067], [2.738, 4.878, 9.236], [9.94, 3.961, 6.537], [5.17, 5.685, 8.694], [7.109, 2.889, 1.521], [6.861, 3.32, 5.437], [4.923, 3.314, 0.089], [8.133, 9.398, 1.034], [4.935, 3.671, 2.735], [7.73, 8.33, 5.792], [1.892, 1.825, 8.955], [0.414, 3.946, 9.445], [1.212, 0.298, 2.12], [0.772, 10.413, 10.258], [2.153, 2.571, 1.124], [10.321, 1.402, 4.917], [9.002, 7.38, 3.008], [2.029, 2.029, 3.757], [9.561, 3.525, 0.966], [9.185, 9.904, 3.684], [8.614, 4.374, 3.291], [4.601, 9.266, 3.673], [8.975, 5.717, 9.014], [7.265, 6.033, 7.057], [6.99, 1.825, 7.61], [9.043, 6.97, 0.658], [9.38, 1.881, 8.671], [1.793, 10.451, 5.179], [3.648, 5.864, 4.105], [8.837, 1.669, 2.77], [5.229, 7.659, 6.05], [1.918, 7.436, 3.388], [7.783, 0.827, 5.196], [1.458, 4.898, 5.19]], "Si": [[3.062, 4.938, 5.331], [3.757, 9.184, 10.529], [5.727, 3.86, 1.399], [9.148, 8.307, 1.651], [6.718, 1.832, 5.994], [7.21, 5.773, 8.721], [0.187, 5.235, 6.176], [6.704, 7.049, 5.86], [1.154, 5.301, 9.02], [4.87, 10.206, 2.379], [1.435, 9.367, 6.368], [9.072, 0.747, 4.124], [8.567, 3.202, 2.187], [2.347, 1.462, 2.271], [1.85, 0.253, 9.151], [2.717, 6.245, 2.581], [9.729, 6.892, 9.837], [4.01, 4.738, 8.165], [1.12, 9.76, 1.048], [8.014, 1.034, 8.678], [1.286, 1.347, 5.027]]}}, "structure_relaxed_by_dft": {"cubic_cell_side_angstrom": 10.62, "positions_angstrom": {"Mg": [[5.99, 2.707, 9.201], [3.483, 7.947, 4.595], [9.042, 3.699, 9.607], [3.999, 7.522, 7.566], [5.495, 4.28, 4.352], [8.306, 4.622, 5.359], [0.191, 6.257, 3.371], [0.364, 2.55, 7.765], [7.667, 8.867, 9.795], [7.549, 5.978, 2.648], [6.176, 10.029, 4.712], [0.79, 3.891, 0.97], [7.448, 0.692, 1.337], [9.015, 8.872, 7.306], [9.351, 8.246, 4.694], [5.127, 6.52, 0.007], [3.137, 2.811, 10.058], [3.728, 2.056, 6.44]], "O": [[5.305, 0.998, 5.772], [6.847, 7.125, 9.547], [2.504, 8.925, 0.879], [0.868, 5.842, 7.498], [4.297, 3.131, 8.075], [3.373, 10.505, 9.625], [3.453, 5.54, 6.805], [7.18, 4.18, 9.106], [1.426, 5.21, 2.239], [9.473, 8.265, 9.061], [10.527, 8.846, 6.125], [2.595, 8.246, 6.346], [6.302, 0.169, 2.798], [4.085, 7.968, 9.488], [3.939, 3.595, 5.322], [3.745, 6.43, 1.416], [7.915, 10.107, 8.244], [1.442, 10.126, 7.772], [0.038, 8.684, 1.552], [3.785, 0.722, 2.16], [0.662, 6.478, 10.003], [5.027, 9.433, 0.886], [6.768, 5.986, 4.547], [6.329, 5.361, 1.235], [9.896, 6.193, 5.205], [1.734, 2.145, 6.34], [7.17, 1.219, 10.039], [2.748, 4.888, 9.205], [9.901, 3.951, 6.527], [5.185, 5.664, 8.651], [7.077, 2.875, 1.526], [6.849, 3.293, 5.397], [4.905, 3.305, 0.075], [8.102, 9.39, 1.027], [4.884, 3.648, 2.72], [7.676, 8.329, 5.738], [1.88, 1.833, 8.923], [0.428, 3.954, 9.423], [1.218, 0.299, 2.146], [0.768, 10.395, 10.249], [2.167, 2.553, 1.109], [10.289, 1.397, 4.908], [8.953, 7.354, 3.006], [2.027, 2.059, 3.747], [9.53, 3.506, 0.955], [9.166, 9.855, 3.648], [8.594, 4.372, 3.282], [4.612, 9.193, 3.659], [8.947, 5.707, 8.988], [7.256, 6.029, 7.028], [6.969, 1.829, 7.583], [9.009, 6.963, 0.666], [9.36, 1.871, 8.645], [1.801, 10.434, 5.166], [3.63, 5.832, 4.08], [8.812, 1.664, 2.767], [5.195, 7.637, 6.028], [1.895, 7.404, 3.384], [7.776, 0.798, 5.192], [1.447, 4.865, 5.169]], "Si": [[3.052, 4.901, 5.306], [3.754, 9.158, 10.499], [5.696, 3.843, 1.393], [9.111, 8.304, 1.664], [6.701, 1.808, 5.967], [7.173, 5.757, 8.695], [0.183, 5.224, 6.155], [6.67, 7.027, 5.832], [1.163, 5.315, 8.996], [4.879, 10.162, 2.387], [1.423, 9.347, 6.349], [9.049, 0.731, 4.108], [8.541, 3.192, 2.182], [2.36, 1.466, 2.275], [1.838, 0.262, 9.129], [2.699, 6.217, 2.567], [9.691, 6.89, 9.81], [4.013, 4.723, 8.13], [1.122, 9.731, 1.068], [7.989, 1.032, 8.645], [1.288, 1.363, 5.012]]}}, "run_times": ["melt and quench on the learned potential PET-MAD-S 1.6 (with VASP's single points, to correct its pressure), 6 runs (99 to 101 atoms): 6,031 to 6,284 s each on 4 vCPUs (AMD EPYC).", "r²SCAN+rVV10 relaxation in VASP, 6 runs (99 to 101 atoms): 242 to 453 s each on 16 vCPUs (AMD EPYC, Intel Xeon).", "r²SCAN response to a field in VASP, 4 runs (99 to 101 atoms): 448 to 1,061 s each on 16 vCPUs (AMD EPYC, Intel Xeon).", "r²SCAN+rVV10 force constants in VASP, 4 runs (99 to 101 atoms): 392 to 610 s each on 16 vCPUs (AMD EPYC, Intel Xeon).", "r²SCAN+rVV10 elastic constants in VASP, 6 runs (99 to 101 atoms): 610 to 1,135 s each on 16 vCPUs (AMD EPYC, Intel Xeon).", "HSE06 levels in VASP, 4 runs (99 to 101 atoms): 79 to 139 s each on 16 vCPUs (AMD EPYC).", "r²SCAN optical spectrum in VASP, 4 runs (99 to 101 atoms): 276 to 463 s each on 16 vCPUs (AMD EPYC, Intel Xeon).", "r²SCAN response to a field in VASP (again, by damped steps, as the Born charges had missed their sum rule) (101 atoms): 1,503 s on 16 vCPUs (AMD EPYC)."]}